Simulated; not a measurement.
{"formula": "PtF4", "space_group": "Cmce", "property": "one free layer's structure and bands, and the energy to peel it off the crystal", "method": {"name": "r²SCAN+rVV10, with HSE06 for the gap that is marked so", "program": "dft", "known_error": "In our tests its exfoliation energies lay within the wide scatter of measurements for three crystals and 35% under the one measurement for a fourth, the gaps of 11 monolayers were on average a fifth narrower than tunnelling spectra give on a substrate (which itself narrows them), and the ionisation energies of three dichalcogenides were within 0.15 eV of the usual values on a substrate, so that with the narrow gaps their affinities came out 0.4 to 0.6 eV too large, while wide-gap BN's ionisation energy was 1.5 eV too small. Those tests were all without HSE06."}, "notes": ["The layer's other figures leave out spin–orbit coupling.", "The shortest contact between the crystal's layers is F–F.", "The layer was relaxed with about 14 Å of vacuum between its images, keeping its symmetry, and wasn't tested for distortions or unstable vibrations. Its cell is converged to about 0.3% by its stress, with any steps made between relaxations in fixed cells.", "The space group and the ground state are the bulk crystal's, as are the sizes of the errors in the later notes, though their warnings about the method hold for the layer too."], "caution": "Some of these results are doubtful; see the notes after them.", "values": {"exfoliation_energy_meV_per_Å2": 23.8, "exfoliation_energy_meV_per_atom": 60, "layer_band_gap_eV": 0.44, "layer_gap_is_direct": true, "layer_valence_top_at": "Γ", "layer_conduction_bottom_at": "Γ", "layer_band_gap_hse06_eV": 1.84, "layer_band_gap_with_spin_orbit_eV": 0.56, "layer_ionisation_energy_eV": 8.97, "layer_electron_affinity_eV": 8.52, "layer_magnetic_order": "none", "layer_thickness_between_outermost_nuclei_Å": 2.85, "layer_strain_when_freed_percent": {"least": -0.9, "greatest": 0.5}, "layer_spacing_in_the_crystal_Å": 4.65, "shortest_contact_between_layers_Å": 2.72}, "structure": {"free_layer": {"layer_group_in_its_standard_setting": "pman", "cell": {"a": 4.693, "b": 5.326, "gamma": 90.0}, "columns": ["element", "x", "y", "height_Å"], "atoms": [["Pt", 0.0, 0.0, 0.0], ["Pt", 0.5, 0.5, 0.0], ["F", 0.2294, 0.5, -1.425], ["F", 0.2706, 0.0, -1.425], ["F", 0.75, 0.25, -0.88], ["F", 0.75, 0.75, -0.88], ["F", 0.25, 0.25, 0.88], ["F", 0.25, 0.75, 0.88], ["F", 0.7294, 0.0, 1.425], ["F", 0.7706, 0.5, 1.425]], "relaxed_in": "r²SCAN+rVV10"}, "bulk_crystal": {"cell": {"a": 5.373, "b": 9.308, "c": 4.672}, "sites": [["Pt", "4a", 0, 0, 0], ["F", "8e", 0.25, 0.0928, 0.25], ["F", "8f", 0, 0.1535, 0.7279]], "relaxed_in": "r²SCAN+rVV10", "starting_structure": "a calculated one from the Alexandria database"}}, "ground_state": {"method": "r²SCAN+rVV10", "program": "dft", "energy_above_hull_meV_per_atom": 73, "magnetic_order": "none"}, "notes_on_the_results": {"notes": ["Where the edges lie is less sure than the gap, since other valleys may come close.", "In HSE06, by the DFT code, at the same positions and without spin–orbit coupling, the layer's gap is 1.84 eV, direct or nearly so. The crystal's gap in HSE06 is 1.94 eV.", "In the DFT code's r²SCAN+rVV10, the layer's gap is 0.56 eV with spin–orbit coupling and 0.44 eV without.", "The remaining notes are on the crystal's structure and ground state.", "The crystal's relaxation began in space group P2_1/c with 10 atoms in the primitive cell, and ended within 0.03 Å of the higher symmetry of space group Cmce.", "The crystal lies 73 meV per atom above another structure of this formula, a measured one (COD 4030430) in space group Fdd2.", "In our tests on compounds of Rh, Ir, Pd, Pt or Au with oxygen or a halogen, so narrow a gap in r²SCAN+rVV10 was typically 45 to 65% narrower than HSE06's, which may itself be too wide."]}, "run_times": {"this_property": ["r²SCAN+rVV10 single point, 7 runs (10 atoms): from 19 s (336 k-points) to 28 s (42 k-points, cell with vacuum) on 4 vCPUs (Intel Xeon), summing to 2.8 min.", "r²SCAN+rVV10 single point, 3 runs (10 atoms, 336 k-points): 5 to 8 s each on 16 vCPUs (AMD EPYC), summing to 19 s.", "r²SCAN+rVV10 relaxation in a fixed cell, 4 runs (10 atoms, 42 k-points, cell with vacuum): from 8 s (4 steps) to 9 s (5 steps) on 16 vCPUs (AMD EPYC), summing to 33 s.", "r²SCAN+rVV10 single point with band energies, 2 runs (10 atoms, 42 k-points, bands at 96 k-points, cell with vacuum): 8 to 10 s each on 16 vCPUs (AMD EPYC).", "r²SCAN+rVV10 single point with band energies, 2 runs (10 atoms, 42 k-points, bands at 15 k-points, cell with vacuum): 12 to 19 s each on 4 vCPUs (Intel Xeon).", "HSE06 single point with band energies (10 atoms, 36 k-points, bands at 1 k-point): 33 s on 32 vCPUs (Intel Xeon).", "HSE06 single point with band energies (10 atoms, 126 k-points, bands at 1 k-point): 7 s on 16 vCPUs (AMD EPYC).", "r²SCAN+rVV10+SOC single point with band energies, 2 runs (10 atoms, 32 k-points, cell with vacuum): 9 s (bands at 12 k-points) and 40 s (with a search for the band edges over many further k-points) on 16 vCPUs.", "Together these used 65 vCPU-minutes."]}}